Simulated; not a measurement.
{"formula": "AgH2Cl4", "space_group": "P-1", "property": "magnetic ordering temperature, exchange couplings and magnons", "method": {"name": "r²SCAN+rVV10 fit to collinear orders' energies, with a classical Monte Carlo", "program": "The DFT code and UppASD 6.0.2", "known_error": "Our tests had too few crystals with such spins to give its error."}, "notes": ["These values belong to the calculated collinear order, which may well not be the real one, and another order would have others.", "The couplings are from the energies of collinear orders, with the relaxed crystal held. 18 runs were made, in cells of up to 28 atoms. The k-meshes have 32 to 64 points. The order's distortion, which is averaged out of the structure, is left out of these runs too. It lowers the calculated order, so the model can understate that order's stability and its ordering temperature.", "The model leaves out anisotropy, which can hold a collinear order against a small gain.", "The Curie–Weiss temperature is much rougher than an ordering temperature, and can have the wrong sign where couplings compete.", "A coupling's neighbours are the number of such pairs that an atom of its first site has, on average.", "With the same couplings, quantum spins S would have mean-field and Curie–Weiss temperatures (S + 1)/S times as large as these classical ones.", "The remaining notes are on the crystal's structure and ground state.", "Without a U, the gap in r²SCAN+rVV10 of a compound with moments on an open d shell can be several times too narrow.", "r²SCAN+rVV10 can choose the wrong magnetic order, or give one to a crystal that really has none."], "caution": "Some of these results are doubtful; see the notes after them.", "structure": {"cell": {"a": 3.589, "b": 6.558, "c": 6.843, "alpha": 65.07, "beta": 86.28, "gamma": 85.17}, "sites": [["Ag", "1a", 0, 0, 0], ["H", "2i", 0.2243, 0.5707, 0.7721], ["Cl", "2i", -0.0331, 0.7333, 0.7276], ["Cl", "2i", 0.5068, 0.7687, 0.235]], "relaxed_in": "r²SCAN+rVV10", "starting_structure": "a calculated one from the Alexandria database"}, "values": {"neel_temperature_K": null, "mean_field_temperature_K": null, "curie_weiss_temperature_K": 19, "model_keeps_the_order": false, "magnon_bandwidth_meV": null, "mean_spins_with_what_they_induce_μB": {"Ag": 1.0}, "chief_couplings": [{"pair": "Ag–Ag", "distance_Å": 3.59, "neighbours": 2, "spins": "half opposed", "J_meV": 14.1}, {"pair": "Ag–Ag", "distance_Å": 7.18, "neighbours": 2, "spins": "opposed", "J_meV": -9.0}, {"pair": "Ag–Ag", "distance_Å": 7.21, "neighbours": 2, "spins": "opposed", "J_meV": -2.6}]}, "ground_state": {"method": "r²SCAN+rVV10", "program": "dft", "energy_above_hull_meV_per_atom": 21, "magnetic_order": "antiferromagnetic"}, "notes_on_the_results": {"notes": ["They are fitted to E = −Σ J e·e over pairs of unit vectors, so a positive J favours parallel spins. There are 6 couplings, out to 7.2 Å, which take in those of longer bonds. Of the couplings, 3 are too small to tell from none, and taken as none. The fit misses the energies by 0.48 meV per spin, where those energies span 37 meV per spin. So large a misfit could hide weak couplings that matter, so the results are rough. Divalent silver is like divalent copper, for which KCuF₃ came out over four times too warm, and it has hardly been tested here.", "All of one atom's couplings add up to: Ag +23.2 meV. In such a sum each counts as positive where it favours this order. In the model, parallel spins lie 9.1 meV per spin above this order, with the structure held.", "Cooled in UppASD, the model ends in a spiral or canted state, 2.8 meV per spin below this order. That gain is 19.2% of the cooled state's energy. In that state the Ag–Ag pairs at 3.59 Å that are opposed in this order have a mean cosine of +0.38, and the Ag–Ag pairs at 3.59 Å that are parallel in this order have a mean cosine of +0.38.", "In a classical Monte Carlo (UppASD) the cooled state orders at 35 K, against 111 K in mean field. Since that state isn't the collinear order that was calculated, neither of its temperatures is given as a value. In one direction its order has next to no stiffness, since its layers or chains are hardly coupled or since couplings cancel, and a lone layer or chain of such spins never quite orders. So the Monte Carlo's figure is only an estimate: the temperature at which the order spreads across the finite sample that was simulated, or across one of its layers. Whether and where the real crystal orders would depend on its anisotropy and on quantum fluctuations, which are left out.", "The remaining notes are on the crystal's structure and ground state.", "A non-collinear magnetic order, of which none was calculated, is likely to be lower.", "In its magnetic order, a distortion shifts atoms by up to 0.03 Å, which is averaged out in the structure that is given."]}, "run_times": {"this_property": ["r²SCAN+rVV10 single point, 18 runs (spin-polarised): from 4 s (14 atoms, 64 k-points) to 24 s (28 atoms, 36 k-points) on 16 vCPUs, summing to 3.7 min.", "UppASD, classical Heisenberg Monte Carlo temperature scan with the model's ground state (4 spins and 12 couplings per cell, supercells of some thousands of spins): 2.9 min on 16 vCPUs (Intel Xeon).", "Together these used 1.8 vCPU-hours."]}}